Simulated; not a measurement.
{"formula": "Zr5Sn3S", "space_group": "P6_3/mcm", "property": "surface energy and work function", "of": {"face": "(0 0 0 1)", "termination": "half a plane of Zr2S, with Zr3Sn3 at 1.50 Å beneath it as cut"}, "method": {"name": "r²SCAN on a slab", "program": "dft", "known_error": "In our r²SCAN tests, work functions were 0.2 eV too low on average and up to 0.7 (37 faces of 16 crystals), and five elements' mean surface energies within 21% of measurement; compounds' are untested."}, "notes": ["The surface stress is rough: in our test on one face of a metal, it went from 0.8 to 1.9 N/m with the mesh and the thickness.", "The cut leaves half of one plane on each side, and a face that ends in a whole plane can have very different values.", "The slab is bare and stoichiometric. A learned potential (PET-OMat) chose its cut and starting positions, from which r²SCAN relaxed it. A reconstruction may have been missed, and no other thickness was tried.", "The values leave out spin–orbit coupling."], "values": {"surface_energy_J_per_m2": 1.51, "work_function_eV": 3.42, "tensile_surface_stress_averaged_over_directions_N_per_m": 1.0, "outer_atoms_move_out_from_slab_middle_A": {"Zr": -0.24, "S": 0.03}}, "structure": {"cell": {"a": 8.556, "c": 5.989}, "sites": [["Zr", "4d", "1/3", "2/3", 0], ["Zr", "6g", 0.2522, 0, 0.25], ["Sn", "6g", 0.6004, 0, 0.25], ["S", "2b", 0, 0, 0]], "relaxed_in": "r²SCAN", "starting_structure": "a calculated one from the Materials Project", "slab": {"atoms": 72, "thickness_A": 12.0, "surface_cell": {"a": 8.56, "b": 14.82, "gamma": 90.0}}}, "ground_state": {"method": "r²SCAN", "program": "dft", "energy_above_hull_meV_per_atom": 0, "magnetic_order": "none"}, "notes_on_the_results": {"notes": ["The cut breaks 22.1 Zr–Zr (2.99 to 3.69 Å), 18.9 Zr–Sn (3.01 to 3.25 Å) and 4.7 Zr–S (2.63 Å) bonds per nm², besides 4.7 Sn–Sn (3.45 Å) contacts, for the two new faces together.", "Another cut of this face gives 1.56 J/m², as the mean of its two sides.", "Another cut of this face gives 1.52 J/m², as the mean of its two sides."]}, "run_times": {"this_property": ["The learned potential PET-OMat, first guess at the structure, which DFT may not use (18 atoms): 9 s on 4 vCPUs (Intel Xeon).", "The learned potential PET-OMat, screening and relaxations of candidate slabs, 3 runs (at most 112 atoms): from 51 s (1 face) to 4.3 min (11 faces) on 16 vCPUs (AMD EPYC), summing to 6.4 min.", "r²SCAN relaxation in a fixed cell, 3 runs (cell with vacuum, 6 steps): from 4 s (36 atoms, 35 k-points) to 7 s (90 atoms, 12 k-points) on one H100 GPU, summing to 18 s.", "r²SCAN relaxation in a fixed cell (36 atoms, 25 k-points, cell with vacuum, 5 steps): 25 s on 16 vCPUs (AMD EPYC).", "r²SCAN single point, 5 runs: from 37 s (36 atoms, 70 k-points, cell with vacuum) to 2.5 min (90 atoms, 24 k-points, cell with vacuum) on 16 vCPUs (AMD EPYC), summing to 7.2 min.", "r²SCAN single point, 3 runs: from 31 s (18 atoms, 539 k-points) to 1.8 min (18 atoms, 630 k-points) on 4 vCPUs, summing to 3.9 min.", "r²SCAN relaxation in a fixed cell (36 atoms, 25 k-points, cell with vacuum, 5 steps): 33 s on 16 vCPUs (AMD EPYC).", "r²SCAN single point (36 atoms, 49 k-points, cell with vacuum): 34 s on 16 vCPUs (AMD EPYC).", "Together these used 4.3 vCPU-hours and 18 s of an H100.", "These runs were for 5 cuts of its faces together."]}}